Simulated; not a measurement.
{"formula": "BaBiBS4", "space_group": "C2/m", "property": "point defect", "of": {"defect": "Ho on Bi's site"}, "method": {"name": "HSE06 supercell at one k-point, with the atoms held where r²SCAN left them after a search in PBEsol, and corrected for its size, with the 4f electrons of Ho held in the core, as many as Ho³⁺ has", "program": "VASP 6.6.1, with our DFT code for the band gap and the permittivities, and pydefect 0.10.1 for the correction", "known_error": "This sort of defect wasn't checked systematically, but donors' levels deeper than 0.1 eV were 0.3 eV from measured ones on average, and anion vacancies' 0.5 eV; any level at which the 4f shell of Ho gains or loses an electron is missing, and so is any charge that needs one."}, "notes": ["Charges from +2 to −2 were calculated, in a supercell of 56 atoms whose images lie 9.9 Å apart. There, at one mean-value k-point, away from Γ, VASP relaxed 18 defect structures with PBEsol, and then, with r²SCAN, the best at each charge that the defect held. A relaxation stops, often at its first step in the second functional, once it is predicted to gain under 4 meV more in the first or 8 meV in the second, and that gain is counted. One that runs out of steps may have up to 50 meV left. The size correction (after Kumagai and Oba) uses a static permittivity taken as 8 to over 200 by axis. In our DFT code's perturbation theory with r²SCAN a polar vibration is too near zero in frequency to fix the permittivity, and that vibration is taken as real and very soft.", "The 4f electrons of Ho are held in the core, so any band edge, level or trapping that they would bring is left out.", "An electron that might trap itself beside it wasn't sought. This Ho has no valence electron left to give once the defect's charge is 0, so at +2 the further holes are on the host's atoms. Only the nearest neighbours are listed, so longer bonds may be left out.", "The remaining notes are on the crystal's structure and ground state.", "Without spin–orbit coupling, the gap in r²SCAN of a compound of Pb, Bi or Po can be far wider than the real one, as it is in PbTe and Bi₂Te₃.", "With spin–orbit coupling a gap in r²SCAN is usually too narrow, so it needn't be nearer the real one than the gap without."], "caution": "Some of these results are doubtful; see the notes after them.", "structure": {"cell": {"a": 15.173, "b": 6.269, "c": 7.676, "beta": 101.29}, "sites": [["Ba", "4i", 0.1805, 0, 0.1905], ["Bi", "4i", 0.4515, 0, 0.2419], ["B", "4i", 0.1041, 0, 0.656], ["S", "4i", 0.0348, 0, 0.82], ["S", "4i", 0.3397, 0, 0.9546], ["S", "8j", 0.1395, 0.2477, 0.5708]], "relaxed_in": "r²SCAN", "starting_structure": "a measured one from the Crystallography Open Database"}, "values": {"host_band_gap_eV": 2.79, "stable_charges": null, "transition_levels": [{"charges": "+2/0", "above_valence_band_eV": 1.09, "below_conduction_band_eV": 1.7}, {"charges": "0/-1", "above_valence_band_eV": null, "below_conduction_band_eV": null}]}, "ground_state": {"method": "r²SCAN", "program": "our DFT code", "energy_above_hull_meV_per_atom": 0, "magnetic_order": "none"}, "notes_on_the_results": {"notes": ["VASP then ran HSE06 on five of the defect's structures and on the perfect cell, with the atoms held. Those are the states that were stable in r²SCAN or might become so, and the hybrid hasn't tested any other charge. The valence-band top is the perfect cell's highest level, moved by r²SCAN's step from its k-point to the true top, and the gap of 2.8 eV is HSE06's by our DFT code. These values leave out spin–orbit coupling, which narrows the ground state's gap by 0.31 eV.", "The study in r²SCAN has these doubts. At a charge of −1, but for the move of the conduction-band bottom to HSE06's, electrons are bound hardly more deeply than in the perfect crystal, if at all, and may lie on the host. So that charge isn't counted. Whether a charge more negative than 0 is stable isn't known, since that turns on an energy that this method can't give. The hybrid ran only on its structures, so a level beside a charge of −1 isn't settled here either.", "As the Fermi level rises through the gap, the defect's charge seems to go from +2 to 0, then −1. (+2/0) lies 1.09 eV above the valence-band top and 1.70 eV below the conduction-band bottom. It takes more than one electron at once (negative U), and there the charge +1 lies 0.44 eV higher. (0/−1) isn't settled, and came out 2.49 eV above the valence-band top and 0.30 eV below the conduction-band bottom.", "Counting from the valence-band top, the study from r²SCAN's energies, in the same gap, has (+2/0) at 0.94 eV; (0/−1) at 2.45 eV. Not all of that study's levels are settled.", "At a charge of 0, it has 5 S at 2.61 to 2.92 Å, where Bi had 3 S at 2.51 to 2.69 Å, and lies 0.3 Å off the site. At a charge of −1, with one unpaired electron and 68% of the atoms' spin on one Bi, it has 8 S at 2.67 to 3.17 Å, where Bi had 5 S at 2.51 to 3.18 Å, and lies 0.4 Å off the site, and one S atom has moved 0.7 Å towards the defect's site. At a charge of +2, it has 7 S at 2.71 to 2.95 Å and 1 B at 3.20 Å, where Bi had 3 S at 2.51 to 2.69 Å and 1 B at 3.38 Å, and lies 0.9 Å off the site, and 2 S atoms have moved 0.9 to 1.1 Å off their sites, and two S have formed a bond of 2.09 Å.", "In the study in r²SCAN, but for the move of the valence-band top to HSE06's, the last hole at a charge of +2 is bound hardly more deeply, if at all, than one that traps itself in the perfect crystal, which gains 0.67 eV with its self-interaction avoided. So it may belong or pass to the host, and that charge may not be stable. In such a compound of Bi, HSE06's gap may be too wide as well as too narrow, and the levels' depths err with it."]}, "run_times": {"this_property": ["Our DFT code, r²SCAN single point (14 atoms, 30 k-points): 9 s on 4 vCPUs (AMD EPYC).", "Our DFT code, HSE06 single point with band energies (14 atoms, 30 k-points, bands at 5 k-points): 3.0 min on 16 vCPUs (AMD EPYC).", "Our DFT code, r²SCAN single point with band energies (14 atoms, 64 k-points, bands at 4 k-points): 15 s on 4 vCPUs (AMD EPYC).", "Our DFT code, r²SCAN DFPT Γ-point phonons, permittivity and Born charges with their ground state (14 atoms, 48 k-points, further k-points of its own for the field's response): 59 s on 16 vCPUs (AMD EPYC).", "Our DFT code, r²SCAN DFPT Γ-point phonons with their ground state (14 atoms, 192 k-points): 82 s on 16 vCPUs (AMD EPYC).", "pydefect, finite-size charge corrections, 29 runs: 4 to 40 s each on 4 vCPUs (AMD EPYC), summing to 4.7 min.", "Its runs, timed or not, include those on the perfect crystal, and the semilocal search for the defect's structures."]}}